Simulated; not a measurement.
{"formula": "TbInO3", "space_group": "P6_3cm", "property": "relaxed structure and ground state", "method": {"name": "optB88-vdW", "program": "VASP 6.6.1", "in_general": "The crystal is relaxed with density functional theory in VASP, a plane-wave PAW code, using optB88-vdW, a nonlocal van der Waals functional, with spin. DFT starts from a learned potential's guess (PET-MAD or PET-OMat) where that lies near the starting structure, and from the starting structure too where the guess goes far. A few collinear magnetic orders are tried wherever a moment survives, and the relaxation keeps the starting symmetry unless such an order lowers it. All this is at 0 K, for perfectly ordered crystals, without zero-point energy, spin–orbit coupling or a Hubbard U. VASP gives the energies, forces and stresses, and our own optimiser moves the atoms and the cell, with the stress corrected for the finite cutoff.", "caveats": ["Holding 4f in the core can leave false steps in formation energy against La and Lu, which keep it in the valence. We haven't measured them in optB88-vdW. A frozen 4f shell overstates the lanthanides' contraction. In our r²SCAN tests against measured cells, insulators' volumes were typically 2% too large with Pr or Nd and 1 to 2% too small with Dy to Tm, against 0.5% too large with Y, La or Lu.", "Tb's filled 4f level can really lie above the anions' bands, and narrow the gap greatly. Tb₂O₃'s measured optical gap is 3.8 eV (quoted by Gillen et al., arXiv:1208.0503), while in our test HSE06 gave 5.1 with that shell frozen.", "Our PAW files hold the 4f electrons of Tb in the core, as those of a trivalent ion, so its 4f moments and levels are left out unless a method treats that shell by name."]}, "notes": ["Tb is calculated as trivalent, with its 4f electrons held in the core, so their moment and levels are left out."], "values": {"volume_Å3_per_atom": 14.37, "density_g_per_cm3": 7.44, "formation_energy_eV_per_atom": -2.809, "band_gap_eV": 2.06, "least_direct_gap_eV": 2.19, "magnetic_order_without_4f_moments": "none"}, "structure": {"cell": {"a": 6.347, "c": 12.358}, "sites": [["Tb", "2a", 0, 0, 0], ["Tb", "4b", "1/3", "2/3", 0.0372], ["In", "6c", 0.3335, 0, 0.271], ["O", "2a", 0, 0, 0.3038], ["O", "4b", "1/3", "2/3", 0.241], ["O", "6c", 0.3048, 0, 0.0997], ["O", "6c", 0.3634, 0, 0.4403]], "relaxed_in": "optB88-vdW", "starting_structure": "a measured one from the Crystallography Open Database", "before_relaxation": {"space_group": "P6_3cm", "cell": {"a": 6.309, "c": 12.307}, "sites": [["Tb", "2a", 0, 0, 0], ["Tb", "4b", "1/3", "2/3", 0.0321], ["In", "6c", 0.334, 0, 0.2688], ["O", "2a", 0, 0, 0.3], ["O", "4b", "1/3", "2/3", 0.246], ["O", "6c", 0.317, 0, 0.1001], ["O", "6c", 0.3654, 0, 0.4367]]}}, "measured": ["Measured at an unlisted temperature: a = 6.309 Å and c = 12.307 Å (Min et al., Crystals, 2023; COD 1568586). The relaxed volume is 1.6% larger. In the measured cell, the relaxed fractional coordinates put every atom within 0.08 Å of its measured place."], "notes_on_the_results": {"notes": ["Relaxed TbInO₃: space group P6_3cm, 30 atoms in the primitive cell, 14.37 Å³ per atom, 7.44 g/cm³", "Neighbours: Tb1 and Tb2 have 7 O at 2.29 to 2.52 Å. In has 5 O at 2.10 to 2.16 Å [InO₅ trigonal bipyramid]. O1 and O2 have 3 In at 2.15 to 2.16 Å and 1 Tb at 2.43 to 2.52 Å. O3 and O4 have 1 In at 2.10 to 2.12 Å and 3 Tb at 2.29 to 2.42 Å. The shortest Tb–In distance is 3.53 Å, In–In 3.66 Å and Tb–Tb 3.66 Å.", "Formation energy: −2.809 eV per atom, from hcp Tb (space group P6_3/mmc), tetragonal In (space group I4/mmm) and O₂ molecules.", "Holding 4f in the core can leave false steps in formation energy against La and Lu, which keep it in the valence. We haven't measured them in optB88-vdW. A frozen 4f shell overstates the lanthanides' contraction. In our r²SCAN tests against measured cells, insulators' volumes were typically 2% too large with Pr or Nd and 1 to 2% too small with Dy to Tm, against 0.5% too large with Y, La or Lu. Tb's filled 4f level can really lie above the anions' bands, and narrow the gap greatly. Tb₂O₃'s measured optical gap is 3.8 eV (quoted by Gillen et al., arXiv:1208.0503), while in our test HSE06 gave 5.1 with that shell frozen.", "Magnetism: no moments survive from a start with parallel spins. Tb's 4f moment is left out, since its 4f electrons are held in the core.", "Band gap (optB88-vdW): 2.06 eV, indirect, from a point near k = (0.39, 0, 0) to Γ. The least direct gap is 2.19 eV, at Γ. Here k is in the reciprocal axes of the conventional cell."]}, "run_times": {"this_calculation": ["The learned potential PET-OMat, first guess at the structure, which DFT may not use (30 atoms): 9 s on 4 vCPUs (AMD EPYC).", "VASP, optB88-vdW single point, 2 runs (30 atoms): 1.9 min (18 k-points, spin-polarised, light settings) and 2.5 min (75 k-points) on 32 vCPUs (AMD EPYC).", "The learned potential PET-OMat, finite-difference Hessian to precondition DFT's relaxation (30 atoms): 8 s on 4 vCPUs (AMD EPYC).", "VASP, optB88-vdW relaxation (30 atoms, 18 k-points, 3 steps): 3.5 min on 32 vCPUs (AMD EPYC).", "VASP, optB88-vdW single point with band energies (30 atoms, 32 k-points, bands at 53 k-points): 8.4 min on 32 vCPUs (AMD EPYC).", "Together these used 8.7 vCPU-hours."]}}